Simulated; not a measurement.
{"formula": "Ti2AgIn3", "space_group": "P4/mmm", "property": "plasma frequency and Fermi velocity", "method": {"name": "r²SCAN", "program": "The DFT code and BoltzTraP2 26.3.1", "known_error": "In our tests on 28 metals, its plasma frequencies missed the measured ones by 13% in the median and were mostly too high, most of all in the magnets Fe and FeSn, at 1.7 and 2.6 times the measured."}, "notes": ["BoltzTraP2 interpolated the bands from 641 irreducible k-points. The sums over the Fermi surface are at 300 K, without spin–orbit coupling. The plasma frequency is Drude's, unscreened. All electrons are taken to have one mean free path λ, which isn't calculated. Correlations that make electrons heavier are left out.", "These are the figures of the magnetic order that is given, and can change much with that order."], "caution": "The crystal's structure or ground state is in some doubt; see the notes after the results.", "values": {"plasma_frequency_eV": 2.91, "rms_fermi_velocity_1e5_m_per_s": 3.49, "resistivity_times_mean_free_path_1e-16_ohm_m2": 22.0, "lowest_plasma_frequency_eV": 1.63, "highest_plasma_frequency_eV": 3.37, "resistivity_times_mean_free_path_along_best_axis_1e-16_ohm_m2": 16.6, "resistivity_times_mean_free_path_along_worst_axis_1e-16_ohm_m2": 63.2}, "structure": {"cell": {"a": 3.024, "c": 12.648}, "sites": [["Ti", "2g", 0, 0, 0.3339], ["Ag", "1a", 0, 0, 0], ["In", "1d", 0.5, 0.5, 0.5], ["In", "2h", 0.5, 0.5, 0.169]], "relaxed_in": "r²SCAN", "starting_structure": "a calculated one from the Alexandria database"}, "ground_state": {"method": "r²SCAN", "program": "dft", "energy_above_hull_meV_per_atom": 43, "magnetic_order": "antiferromagnetic", "kind_of_order_is_decided_in_this_method": false}, "notes_on_the_results": {"notes": ["The plasma frequency is 3.37 eV in the ab plane and 1.63 along c, with a root mean square of 2.91. On their own k-mesh, these sums have 0.51 states per eV and atom at the Fermi level.", "The resistivity times λ is 16.6 × 10⁻¹⁶ Ω m² in the ab plane and 63.2 along c, with a harmonic mean of 22.0.", "The remaining notes are on the crystal's structure and ground state.", "The magnetic order is undecided, since the lowest states are too close to rank with confidence. Only some starts reach its moments, and DFT often gives such a metal moments that the real one lacks, so this one's may not be real."]}, "run_times": {"this_property": ["r²SCAN single point with band energies, 7 runs (12 atoms, 392 k-points, spin-polarised): from 14 s (bands at 45 k-points) to 66 s (bands at 641 k-points) on 16 vCPUs (AMD EPYC), summing to 4.5 min.", "BoltzTraP2, band interpolation and Boltzmann transport, 4 runs (12 atoms): from 4 s (14 bands, 45 irreducible k-points) to 7 s (16 bands, 641 irreducible k-points) on 4 vCPUs (AMD EPYC), summing to 19 s.", "Together these used 74 vCPU-minutes."]}}